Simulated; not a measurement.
{"formula": "Sc3Au2Zn", "space_group": "P-3m1", "property": "Bader charges", "method": {"name": "r²SCAN, with Bader's analysis of the density", "program": "our DFT code", "known_error": "In our tests on over 100 crystals, our DFT code's and VASP's mean charges of an element differed by 0.01 e in the median, and by about 0.3 e at most, in perchlorates, where our DFT code's match a calculation with all the electrons."}, "notes": ["Sites are numbered by element in the order of the structure's list, and are given only where an element's atoms differ by 0.05 e or more.", "A Bader charge is not an oxidation state: in a salt it's usually smaller, and in an alloy it also counts how the atoms share the space.", "Our own script averages the atoms' charges, and gives any maximum of the density on a bond between two like atoms of a non-metal or metalloid to those atoms.", "Electrons between the atoms, as in an electride, count as an atom's unless the density has a maximum there.", "The values leave out spin–orbit coupling."], "caution": "The crystal's structure or ground state is in some doubt; see the notes after the results.", "structure": {"cell": {"a": 4.754, "c": 11.725}, "sites": [["Sc", "2c", 0, 0, 0.2494], ["Sc", "2d", "1/3", "2/3", 0.0817], ["Sc", "2d", "1/3", "2/3", 0.5791], ["Au", "1a", 0, 0, 0], ["Au", "1b", 0, 0, 0.5], ["Au", "2d", "1/3", "2/3", 0.8157], ["Zn", "2d", "1/3", "2/3", 0.3281]], "relaxed_in": "r²SCAN", "starting_structure": "a calculated one from the Alexandria database"}, "values": {"mean_charges_e": {"Sc": 1.6, "Au": -1.95, "Zn": -0.91}, "charges_of_unlike_sites_e": {"Au1": -1.77, "Au2": -2.17, "Au3": -1.92}, "mean_basin_volumes_Å3": {"Sc": 11.4, "Au": 29.6, "Zn": 21.4}}, "ground_state": {"method": "r²SCAN", "program": "our DFT code", "energy_above_hull_meV_per_atom": 6, "magnetic_order": "none"}, "notes_on_the_results": {"notes": ["The remaining notes are on the crystal's structure and ground state.", "Learned potentials relaxed some other structures of this formula and put them higher, and DFT didn't calculate them, so one may still be lower."]}, "run_times": {"this_property": ["Our DFT code, r²SCAN single point with Bader charges (12 atoms, 540 k-points): 7 s on 16 vCPUs (AMD EPYC)."]}}